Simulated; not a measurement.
{"material": "amorphous Hf₇₄Zr₂₁Ti₅ oxide", "family": "amorphous high-κ oxides", "design": {"base": "Hf", "second": "Zr", "second_percent": 21, "third": "Ti", "third_percent": 5, "fourth": null, "fourth_percent": 0, "nitrogen": 0}, "nominal_atomic_percent": {"Hf": 24.67, "O": 66.67, "Ti": 1.67, "Zr": 7.0}, "method": "One cell of this glass, which learned potentials quenched from the melt and DFT then relaxed. One cell's values scatter about the glass's. Springs kept the hot anions from pairing. So fast a quench leaves more disorder than a real glass has, and the composition may really crystallise or unmix. VASP then calculated the cells in r²SCAN+rVV10 at one k-point, without spin. A cell counts as relaxed if no force is over 0.15 eV/Å. A learned potential proposes how the ions follow a strain or a field, and directions in which it slides are pinned. That can leave one cell's modulus a fifth too high. The moduli are Voigt's averages, an upper bound. Neighbours are counted within 1.32 times the cation's usual distance to its three nearest anions, and their means are over the cations. The mean bond length averages each kind of bond's median. The formation energy is from the elements' crystals and molecules, whose runs had their own cutoff and k-meshes, with no correction. The electrons' responses are plain r²SCAN's. The spectrum is of independent electrons on a finer mesh, with the empty bands raised by HSE06's shift. Tauc's line is fitted where α is 30,000 to 200,000 per cm, and no gap is given where it ends well below the cells' lowest transitions. The index is at 633 nm, from ε∞ in a finite field, with that spectrum's dispersion.", "check_against_measurements": {"summary": "Against measurements on dense films and bulk glasses of oxides and oxynitrides, this method's mean error, and its root-mean-square error in a change, were: density 1% low and 5% (45 cases); Young's modulus 18% low and 21% (29 cases); index 1% high and 3% (34 cases); dielectric constant κ 3% low and 37% (76 cases); Tauc gap 13% low and 23% (31 cases, and 1 with no value). Over amorphous materials of all sorts, they were 1% high and 2% for 50 bond lengths, and 1% high and 13% for 53 coordination numbers. No formation energy or thermal conductivity was compared.", "properties": {"density": {"bar": "met", "least_change_taken_as_resolved": "12%"}, "Young's modulus": {"bar": "missed, with an error in a change of 21% (23% among films), against a bar of 11% and 64% for predicting no change", "least_change_taken_as_resolved": "26%"}, "refractive index": {"bar": "missed, with an error in a change of 4.1% among films, against a bar of 3.5% and 19% for predicting no change", "least_change_taken_as_resolved": "7%"}, "dielectric constant κ": {"bar": "missed, with an error in a change of 37% (45% among films), against a bar of 15% and 90% for predicting no change", "least_change_taken_as_resolved": "57%"}, "Tauc gap": {"bar": "missed, with an error in a change of 23%, against a bar of 9% and 39% for predicting no change", "least_change_taken_as_resolved": "26%"}, "mean bond length": {"bar": "missed, with an error in a change of 2.7% among films, against a bar of 2% and 22% for predicting no change", "least_change_taken_as_resolved": "4%"}, "mean coordination number": {"bar": "missed, with an error in a change of 13% (15% among films), against a bar of 10% and 69% for predicting no change", "least_change_taken_as_resolved": "17%"}}}, "atoms_in_the_cell": {"Hf": 24, "O": 66, "Ti": 2, "Zr": 7}, "density_g_per_cm3": 8.49, "youngs_modulus_gpa": 165.482, "mean_coordination": 6.515, "mean_bond_length_angstrom": 2.111, "formation_energy_ev_per_atom": -3.696, "static_dielectric_constant": 22.027, "refractive_index": 2.157, "tauc_gap_ev": 4.476, "bulk_modulus_gpa": 127.435, "shear_modulus_gpa": 64.462, "electronic_dielectric_constant": 4.506, "hse06_gap_between_levels_at_gamma_ev": 4.71, "failures": [], "structure_from_the_learned_potential": {"cubic_cell_side_angstrom": 10.624, "positions_angstrom": {"Hf": [[10.093, 5.18, 5.019], [5.333, 6.984, 8.674], [0.886, 7.618, 3.83], [1.603, 10.436, 1.959], [3.147, 3.731, 8.194], [8.353, 2.052, 10.052], [9.025, 4.91, 1.553], [3.941, 7.985, 3.055], [9.925, 8.542, 0.673], [4.792, 0.487, 9.354], [7.382, 0.924, 7.246], [4.756, 9.35, 6.499], [8.714, 9.698, 5.109], [0.869, 0.67, 9.049], [2.883, 5.806, 0.959], [5.862, 4.005, 9.982], [10.386, 2.172, 6.433], [3.453, 4.787, 5.13], [7.756, 4.3, 7.004], [6.568, 6.897, 5.499], [1.795, 10.482, 5.375], [5.971, 4.588, 2.902], [10.533, 6.396, 9.249], [8.907, 1.863, 3.199]], "O": [[8.089, 5.352, 5.273], [5.115, 0.696, 0.742], [2.354, 9.269, 3.678], [6.467, 8.206, 7.107], [2.839, 6.861, 4.741], [0.172, 8.926, 2.379], [4.376, 3.324, 3.773], [3.826, 0.254, 5.403], [3.976, 3.17, 6.361], [6.466, 5.746, 7.278], [4.55, 9.042, 8.79], [9.831, 4.11, 6.884], [1.502, 7.336, 8.328], [2.616, 9.039, 6.533], [2.403, 3.832, 1.787], [6.983, 8.09, 9.55], [7.79, 3.813, 0.338], [10.159, 6.058, 3.176], [2.751, 0.003, 9.138], [6.851, 2.679, 6.1], [0.477, 6.773, 5.698], [9.757, 8.445, 9.246], [4.598, 4.977, 8.74], [6.201, 5.935, 10.344], [2.203, 1.481, 0.73], [8.041, 7.929, 4.714], [5.653, 8.678, 2.015], [5.249, 0.731, 7.43], [3.084, 9.181, 1.202], [0.086, 9.336, 4.938], [4.383, 2.516, 9.428], [2.233, 4.684, 9.929], [4.577, 6.159, 2.132], [5.158, 3.669, 1.246], [0.789, 9.877, 0.006], [8.914, 6.466, 7.966], [2.664, 1.223, 3.157], [1.457, 1.888, 5.339], [10.368, 3.375, 1.948], [2.456, 5.177, 6.904], [5.368, 5.49, 4.627], [6.541, 10.573, 5.614], [8.007, 1.337, 1.316], [9.186, 1.693, 8.088], [8.062, 9.137, 1.118], [0.659, 0.333, 7.116], [0.116, 1.018, 2.902], [5.118, 8.291, 4.721], [10.296, 1.699, 10.393], [8.974, 1.181, 5.457], [4.154, 7.169, 7.001], [10.048, 3.17, 4.473], [7.163, 3.208, 8.651], [9.004, 6.719, 0.496], [8.077, 0.012, 3.426], [7.341, 5.987, 2.318], [6.994, 0.652, 9.33], [5.515, 1.159, 3.202], [1.041, 7.205, 0.162], [2.182, 6.93, 2.397], [1.454, 2.564, 8.642], [8.521, 9.747, 7.179], [1.61, 4.498, 4.415], [3.781, 7.031, 10.208], [7.726, 3.556, 3.009], [10.245, 4.674, 10.326]], "Ti": [[2.314, 7.142, 6.657], [8.228, 8.182, 8.217]], "Zr": [[1.263, 2.794, 3.409], [6.887, 7.408, 0.953], [1.059, 3.231, 0.181], [5.144, 1.729, 5.206], [4.024, 2.052, 1.875], [6.658, 10.537, 1.968], [2.57, 8.628, 9.918]]}}, "structure_relaxed_by_dft": {"cubic_cell_side_angstrom": 10.591, "positions_angstrom": {"Hf": [[10.083, 5.162, 5.018], [5.303, 6.962, 8.64], [0.872, 7.608, 3.809], [1.575, 10.395, 1.934], [3.105, 3.74, 8.143], [8.334, 2.057, 10.06], [8.964, 4.872, 1.595], [3.93, 7.962, 3.02], [9.89, 8.462, 0.639], [4.772, 0.494, 9.317], [7.384, 0.943, 7.242], [4.773, 9.338, 6.458], [8.711, 9.668, 5.114], [0.831, 0.652, 9.004], [2.805, 5.817, 0.914], [5.822, 3.982, 9.95], [10.388, 2.169, 6.426], [3.434, 4.804, 5.103], [7.796, 4.362, 7.061], [6.55, 6.867, 5.474], [1.825, 10.486, 5.313], [5.926, 4.577, 2.879], [10.58, 6.256, 9.21], [8.88, 1.855, 3.233]], "O": [[8.077, 5.33, 5.292], [5.089, 0.682, 0.739], [2.348, 9.246, 3.646], [6.451, 8.168, 7.074], [2.829, 6.853, 4.711], [0.153, 8.885, 2.346], [4.305, 3.333, 3.749], [3.846, 0.281, 5.375], [3.985, 3.199, 6.348], [6.401, 5.716, 7.261], [4.545, 9.031, 8.742], [9.881, 4.109, 6.893], [1.533, 7.338, 8.313], [2.627, 9.031, 6.484], [2.369, 3.86, 1.71], [6.991, 8.046, 9.491], [7.697, 3.782, 0.389], [10.114, 6.029, 3.173], [2.733, 0.022, 9.095], [6.881, 2.695, 6.105], [0.479, 6.773, 5.688], [9.766, 8.31, 9.178], [4.521, 4.98, 8.759], [6.194, 5.912, 10.291], [2.17, 1.473, 0.729], [8.06, 7.887, 4.732], [5.638, 8.659, 2.004], [5.252, 0.765, 7.403], [3.074, 9.161, 1.178], [0.11, 9.315, 4.913], [4.33, 2.517, 9.398], [2.039, 4.775, 9.791], [4.536, 6.133, 2.113], [5.119, 3.651, 1.235], [0.777, 9.812, 10.562], [8.878, 6.312, 7.983], [2.655, 1.192, 3.151], [1.496, 1.931, 5.332], [10.317, 3.331, 1.967], [2.423, 5.18, 6.868], [5.347, 5.474, 4.605], [6.549, 10.54, 5.621], [8.008, 1.343, 1.347], [9.209, 1.657, 8.1], [8.038, 9.112, 1.077], [0.689, 0.333, 7.058], [0.13, 0.995, 2.954], [5.119, 8.268, 4.695], [10.269, 1.655, 10.399], [8.961, 1.17, 5.462], [4.148, 7.144, 6.955], [10.029, 3.157, 4.483], [7.169, 3.203, 8.637], [8.954, 6.664, 0.527], [8.058, 10.577, 3.43], [7.292, 5.981, 2.341], [6.968, 0.679, 9.33], [5.522, 1.196, 3.196], [1.031, 7.12, 0.175], [2.166, 6.928, 2.38], [1.436, 2.546, 8.604], [8.51, 9.701, 7.186], [1.59, 4.512, 4.378], [3.779, 7.029, 10.177], [7.705, 3.559, 3.027], [10.108, 4.579, 10.314]], "Ti": [[2.307, 7.162, 6.623], [8.229, 8.1, 8.168]], "Zr": [[1.269, 2.794, 3.385], [6.868, 7.376, 0.939], [1.022, 3.212, 0.158], [5.159, 1.772, 5.214], [4.008, 2.034, 1.867], [6.65, 10.504, 1.967], [2.567, 8.619, 9.85]]}}, "run_times": ["melt and quench on the learned potential PET-MAD-S 1.6 (with VASP's single points, to correct its pressure), 6 runs (99 to 102 atoms): 6,811 to 9,753 s each on 4 vCPUs (AMD EPYC).", "r²SCAN+rVV10 relaxation in VASP, 6 runs (99 to 102 atoms): 404 to 7,920 s each on 16 vCPUs (AMD EPYC, Intel Xeon).", "r²SCAN response to a field in VASP, 4 runs (99 to 102 atoms): 904 to 2,538 s each on 16 vCPUs (AMD EPYC, Intel Xeon).", "r²SCAN+rVV10 force constants in VASP, 4 runs (99 to 102 atoms): 666 to 2,631 s each on 16 vCPUs (AMD EPYC).", "r²SCAN+rVV10 elastic constants in VASP, 6 runs (99 to 102 atoms): 1,065 to 1,536 s each on 16 vCPUs (AMD EPYC, Intel Xeon).", "HSE06 levels in VASP, 4 runs (99 to 102 atoms): 243 to 354 s each on 16 vCPUs (AMD EPYC, Intel Xeon).", "r²SCAN optical spectrum in VASP, 4 runs (99 to 102 atoms): 1,089 to 1,231 s each on 16 vCPUs (AMD EPYC)."]}